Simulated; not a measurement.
{"formula": "K3Co(CN)6", "space_group": "P2_1/c", "property": "relaxed structure and formation energy", "method": {"name": "r²SCAN", "program": "dft", "known_error": "On compounds other than oxides and halides in our tests, it missed measured formation enthalpies by 0.06 eV per atom and volumes by 1.6% on average. Its competing phases and elements may have used one too. Put on one zero, their energies agreed within 0.13 meV per atom in nine of ten, but about one magnetic run in fifty ended in another state."}, "notes": ["A learned potential took the relaxation's first steps, and DFT finished it. No distortion of lower symmetry was looked for, except any that an order of spins or orbitals brings, so the crystal may be unstable against one.", "The hull is built from a list of measured and predicted phases of these elements, in the same method. Most of those were relaxed by a learned potential and then loosely by DFT, which in a few left the potential's cell as it was.", "In our tests the cohesive energies of 22 transition metals missed by 0.4 eV per atom on average, and a compound carries its elements' errors in proportion.", "A label such as K1 counts that element's sites, in the structure's order.", "The gap in r²SCAN is typically 20 to 30% too narrow, by our tests.", "r²SCAN puts the magnetic metals Cr, Fe and Co too low in energy beside many of their compounds, so this crystal's energy above the hull may be too high."], "values": {"formation_energy_eV_per_atom": -0.235, "energy_above_hull_meV_per_atom": 49, "cohesive_energy_eV_per_atom": 5.34, "band_gap_eV": 4.84, "gap_is_direct": false, "least_direct_gap_eV": 4.85, "density_g_per_cm3": 1.92, "volume_Å3_per_atom": 17.95, "magnetic_order": "none", "dimensions_of_bonding": 3, "is_polar": false, "nearest_neighbours_Å": {"C–N": 1.16, "Co–C": 1.87, "K–N": 2.78}, "neighbours": {"K1": "6 N (2 at 2.78, 2 at 2.93 and 2 at 2.96 Å) [KN₆ octahedron, angles 85 to 95°]", "K2": "7 N at 2.86 to 3.48 Å [1 more N at 3.97 Å]", "Co": "6 C (2 at 1.87 and 4 at 1.88 Å) [CoC₆ octahedron]", "C1, C2 and C3": "1 N at 1.16 Å and 1 Co at 1.87 to 1.88 Å (N–C–Co 178 to 179°)", "N1 and N2": "1 C at 1.16 Å and 3 K at 2.78 to 3.16 Å", "N3": "1 C at 1.16 Å and 4 K at 2.87 to 3.48 Å"}, "shortest_distances_of_other_pairs_Å": {"K–C": 3.13}, "lowest_mixture_of_other_formulas": [{"formula": "KC2N3", "space_group": "P2_1/c", "share_of_atoms": 0.562, "formation_energy_eV_per_atom": -0.256, "structure_is_from": "the Materials Project"}, {"formula": "K2CN2", "space_group": "C2/m", "share_of_atoms": 0.234, "formation_energy_eV_per_atom": -0.598, "structure_is_from": "the Materials Project"}, {"formula": "C", "share_of_atoms": 0.141}, {"formula": "Co", "share_of_atoms": 0.062}], "energy_above_that_mixture_meV_per_atom": 49}, "measured": ["Measured: density 1.91 g/cm³ (298 K).", "Measured: density 1.906 g/cm³ (monoclinic).", "Measured: density 1.9 g/cm³.", "Measured: volume 18.09 Å³/atom (293 K, diffraction).", "Measured: volume 18.50 Å³/atom (diffraction)."], "structure": {"cell": {"a": 7.006, "b": 10.321, "c": 8.328, "beta": 107.45}, "sites": [["K", "2a", 0, 0, 0], ["K", "4e", 0.4988, 0.2292, 0.875], ["Co", "2c", 0, 0, 0.5], ["C", "4e", 0.1196, 0.1637, 0.5272], ["C", "4e", 0.1812, 0.5554, 0.8876], ["C", "4e", 0.1825, 0.5507, 0.2053], ["N", "4e", 0.1999, 0.2362, 0.0471], ["N", "4e", 0.2922, 0.5896, 0.8166], ["N", "4e", 0.2947, 0.5807, 0.3337]], "relaxed_in": "r²SCAN", "before_relaxation": {"source": "a calculated one from the Materials Project", "space_group": "P2_1/c", "cell": {"a": 7.148, "b": 10.488, "c": 8.434, "beta": 107.39}, "sites": [["K", "2a", 0, 0, 0], ["K", "4e", 0.4982, 0.2202, 0.8755], ["Co", "2c", 0, 0, 0.5], ["C", "4e", 0.1193, 0.1609, 0.5259], ["C", "4e", 0.1762, 0.5565, 0.888], ["C", "4e", 0.1794, 0.5496, 0.2028], ["N", "4e", 0.1991, 0.2396, 0.0452], ["N", "4e", 0.2842, 0.5916, 0.8158], ["N", "4e", 0.2905, 0.5785, 0.3314]]}}, "notes_on_the_results": {"notes": ["The formation energy is relative to bcc K, ferromagnetic fcc Co (lower in r²SCAN than its usual form), graphite and N₂ molecules.", "Another structure of this formula, in space group Pbcn, is level with the crystal, and has nearly the same volume.", "The relaxed crystal is itself among the listed phases, one from the Materials Project, and the Materials Project or the COD lists a sample in its space group.", "No moments survive from a start with parallel spins.", "The band gap is indirect, from Γ to a point near k = (0.3, 0, −0.3). The least direct gap lies at Γ. Here k is in the reciprocal axes of the conventional cell."]}, "run_times": {"relaxation_and_ground_state": ["The learned potential PET-OMat, first guess at the structure, which DFT may not use (32 atoms): 13 s on 4 vCPUs (AMD EPYC).", "r²SCAN single point, 3 runs (32 atoms): from 14 s (20 k-points, spin-polarised) to 18 s (72 k-points) on 16 vCPUs (AMD EPYC), summing to 46 s.", "r²SCAN relaxation (32 atoms, 20 k-points, 5 steps): 15 s on 16 vCPUs (AMD EPYC).", "r²SCAN single point with band energies, 2 runs (32 atoms, 20 k-points): 16 s (bands at 36 k-points) and 17 s (bands at 69 k-points) on 16 vCPUs (AMD EPYC).", "Together these used 26 vCPU-minutes."]}}